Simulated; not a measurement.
{"formula": "ZnCo2O4", "space_group": "Fd-3m", "property": "each d shell's own U and V, and the gap and moments with them", "method": {"name": "linear response for U and V, starting from the crystal as relaxed in r²SCAN+U (U = 2.3 eV on Co)", "program": "dft", "settings": {"element": "Co"}, "run_in": "PBEsol+U+V", "as_run": ["The DFT code calculated U and V by linear response in PBEsol, without spin and with no atom moved, and repeated that until they were self-consistent."], "by_quantity": ["band gap: PBEsol with its own U and V"], "in_general": "U, the repulsion within a d shell, and V, that with the ligands' p shells, come from their occupations' response to shifted levels, self-consistently in PBEsol, on the ground state's structure and magnetic order. A U belongs to its functional and orbitals, here the 2+ ions'. Gaps missed measured ones by 0.7 eV on average. A 3d oxide's valence top can be falsely O p, as in LiCoO₂. The DFT code calculates the states, their responses and each U and V. Our own scripts take means, gaps and orbitals' shares from its outputs, and the middle of any V that it gives only as a range.", "caveats": ["U and V are calculated, but the orbitals on which they act were chosen here partly for giving gaps nearer to some measured ones, perhaps including this crystal's."]}, "notes": ["The DFT code calculated U and V by linear response in PBEsol, without spin and with no atom moved, and repeated that until they were self-consistent."], "values": {"mean_U_by_linear_response_in_eV": 8.44, "mean_V_to_the_ligands_by_linear_response_in_eV": 1.08, "band_gap_by_PBEsol+U+V_in_eV": 3.4, "largest_moment_of_an_atom_by_PBEsol+U+V_in_μB": 0, "d_share_of_the_valence-band_top_by_PBEsol+U+V_in_%": 0}, "structure": {"origin_choice": 2, "cell": {"a": 8.068}, "sites": [["Zn", "8a", 0.125, 0.125, 0.125], ["Co", "16d", 0.5, 0.5, 0.5], ["O", "32e", 0.2638, 0.2638, 0.2638]], "relaxed_in": "r²SCAN+U (U = 2.3 eV on Co)", "starting_structure": "a calculated one from the Materials Project"}, "notes_on_the_results": {"notes": ["U: Co 8.44 eV. V: Co–O 1.08 eV at 1.91 Å.", "Raising the d levels of one Co atom drives electrons out of its shell at 0.227 per eV with the potential held, and at 0.0822 once the other electrons have responded. U is roughly the difference of those two rates' reciprocals.", "Occupations of the natural d orbitals, out of 1: Co, 7.23 electrons, 0.99 × 3, 0.32 × 2 of each spin.", "Band gap: U and V give 3.40 eV, the same U alone gives 3.05 eV, and plain PBEsol gives 0.65 eV.", "Within 0.3 eV of the k-mesh's band edges, the valence band is 87% O p, and the conduction band 67% Co d, 10% O p and 24% other orbitals. Here d is counted on the 2+ ions' orbitals, and the other orbitals are all the rest, such as s bands and the other cations' empty shells. So large a U sinks the filled d levels too far: the top came out mostly O p even in oxides whose real top is a 3d shell's, such as LiCoO₂, so this can't show whether the real top is d or p."]}, "run_times": {"this_calculation": ["PBEsol+U+V self-consistent Hubbard parameters by DFPT with ground states and bands (14 atoms, 2×2×2 k-mesh, 4-point q-mesh): 64 s on 4 vCPUs (AMD EPYC)."]}}